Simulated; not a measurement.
{"series": "F adatoms on bare faces of compounds and semiconductors", "what_changes": "the substrate", "about": "These values are gathered from the members' own records, and the series may have further members that aren't given here. A pair of members is compared in the methods that have both. The methods disagree on it if two put it in opposite orders, each by more than any stated margin, and it's otherwise too close to tell if one is within that margin. Signs are counted likewise. A percentage is null where the mean size is within the margin. Agreement between methods doesn't show that they're right.", "quantities": [{"quantity": "barrier for hopping, in the easiest direction, in eV"}, {"quantity": "barrier for hopping, in any other direction, in eV"}, {"quantity": "adsorption energy, in eV", "methods_and_checks": ["Plane-wave PAW in the DFT code. Sites and paths were searched on a learned potential that was corrected to each member's first method, and were converged in every semilocal one, while any hybrid's values are single points. An adsorption energy is from the clean slab and the free atom, and is negative where the atom binds. Against 26 measured adsorption energies of metal atoms, nearly all on metals, r²SCAN+rVV10's median error is 26% (0.53 eV; always guessing the measured median gives 15%), and it binds too strongly in 21. That misses our mark of 10%."], "members": [{"member": "bare AlN(10-10)", "note": "Its own record lists a doubt.", "r²SCAN+rVV10": -4.808, "rev-vdW-DF2": -4.76, "HSE06+D3(BJ)": -4.569}, {"member": "bare CoSi₂(111), ending in a Si–Co–Si trilayer", "r²SCAN+rVV10": -4.886, "rev-vdW-DF2": -4.89, "RPBE": -4.414}, {"member": "bare GaAs(110)", "note": "Its own record lists a doubt.", "r²SCAN+rVV10": -3.778, "rev-vdW-DF2": -3.923, "HSE06+D3(BJ)": -3.533}, {"member": "bare GaN(10-10)", "r²SCAN+rVV10": -3.955, "rev-vdW-DF2": -3.879, "HSE06+D3(BJ)": -3.735}, {"member": "bare Ge(100), with buckled dimers (p(2×2))", "note": "Its own record lists a doubt.", "r²SCAN+rVV10": -4.517, "rev-vdW-DF2": -4.765, "HSE06+D3(BJ)": -4.294}, {"member": "bare InAs(110)", "note": "Its own record lists a doubt.", "r²SCAN+rVV10": -3.438, "rev-vdW-DF2": -3.618, "HSE06+D3(BJ)": -3.201}, {"member": "bare InP(110)", "note": "Its own record lists a doubt.", "r²SCAN+rVV10": -3.367, "rev-vdW-DF2": -3.504, "HSE06+D3(BJ)": -3.117}, {"member": "bare MgO(100)", "r²SCAN+rVV10": -2.135, "rev-vdW-DF2": -2.331, "HSE06+D3(BJ)": -1.78}, {"member": "bare NiAl(110)", "r²SCAN+rVV10": -4.657, "rev-vdW-DF2": -4.867, "RPBE": -4.459}, {"member": "bare NiSi(010), in the setting Pnma, whose b is the shortest axis", "note": "Its own record lists a doubt.", "r²SCAN+rVV10": -5.542, "rev-vdW-DF2": -5.548, "RPBE": -5.132}, {"member": "bare RuAl(110)", "note": "Its own record lists a doubt.", "rev-vdW-DF2": -4.763, "r²SCAN+rVV10": -4.596, "RPBE": -4.184}, {"member": "bare RuO₂(110)", "rev-vdW-DF2": -4.198, "r²SCAN+rVV10": -4.051, "RPBE": -3.677}, {"member": "bare Si(100), with buckled dimers (p(2×2))", "note": "Its own record lists a doubt.", "r²SCAN+rVV10": -5.65, "rev-vdW-DF2": -5.593, "HSE06+D3(BJ)": -5.41}, {"member": "bare TaC(100)", "r²SCAN+rVV10": -5.452, "rev-vdW-DF2": -5.479, "RPBE": -5.087}, {"member": "bare TiN(100)", "note": "Its own record lists a doubt.", "r²SCAN+rVV10": -5.539, "rev-vdW-DF2": -5.517, "RPBE": -5.14}, {"member": "bare TiN(111), ending in Ti", "note": "Its own record lists a doubt.", "rev-vdW-DF2": -6.591, "r²SCAN+rVV10": -6.493, "RPBE": -5.946}, {"member": "bare WC(0001), ending in W", "r²SCAN+rVV10": -5.281, "rev-vdW-DF2": -5.247, "RPBE": -4.616}, {"member": "bare ZrN(100)", "note": "Its own record lists a doubt.", "r²SCAN+rVV10": -6.18, "rev-vdW-DF2": -6.127, "RPBE": -5.801}, {"member": "bare anatase TiO₂(101)", "note": "Its own record lists a doubt.", "r²SCAN+rVV10": -1.932, "rev-vdW-DF2": -2.247, "HSE06+D3(BJ)": -1.542}, {"member": "bare cubic TaN(100), distorted", "note": "Its own record lists a doubt.", "rev-vdW-DF2": -5.912, "r²SCAN+rVV10": -5.927, "RPBE": -5.481}, {"member": "bare monoclinic HfO₂(-111)", "note": "Its own record lists a doubt, and the adatom is only metastable on the surface. A rearranged structure has an adsorption energy of -3.48 eV in r²SCAN+rVV10.", "r²SCAN+rVV10": -3.22, "rev-vdW-DF2": -3.212, "HSE06+D3(BJ)": -2.854}, {"member": "bare monoclinic ZrO₂(-111)", "note": "Its own record lists a doubt, and the adatom is only metastable on the surface. A rearranged structure has an adsorption energy of -3.41 eV in r²SCAN+rVV10.", "r²SCAN+rVV10": -3.151, "rev-vdW-DF2": -3.153, "HSE06+D3(BJ)": -2.782}, {"member": "bare rutile TiO₂(110)", "note": "Its own record lists a doubt.", "r²SCAN+rVV10": -2.516, "rev-vdW-DF2": -2.918, "HSE06+D3(BJ)": -1.564}, {"member": "bare tetragonal W₂N(001), of the β-Mo₂N type", "note": "Its own record lists a doubt.", "rev-vdW-DF2": -5.65, "r²SCAN+rVV10": -5.654, "RPBE": -5.223}, {"member": "bare wurtzite ZnO(10-10)", "note": "Its own record lists a doubt.", "r²SCAN+rVV10": -2.857, "rev-vdW-DF2": -3.06, "HSE06+D3(BJ)": -1.815}, {"member": "bare α-Al₂O₃(0001)", "note": "Its own record lists a doubt.", "r²SCAN+rVV10": -3.411, "rev-vdW-DF2": -3.838, "HSE06+D3(BJ)": -2.58}, {"member": "bare α-quartz SiO₂(0001), closed by siloxane bridges", "note": "Its own record lists a doubt, and the adatom is only metastable on the surface. A rearranged structure has an adsorption energy of -2.11 eV in r²SCAN+rVV10.", "r²SCAN+rVV10": -1.788, "rev-vdW-DF2": -1.973, "HSE06+D3(BJ)": -1.527}, {"member": "bare β-Mo₂N(001)", "note": "Its own record lists a doubt.", "rev-vdW-DF2": -5.235, "r²SCAN+rVV10": -5.196, "RPBE": -4.791}, {"member": "bare θ-TaN(0001), ending in Ta", "note": "Its own record lists a doubt.", "rev-vdW-DF2": -6.066, "r²SCAN+rVV10": -6.107, "RPBE": -5.44}], "agreement": {"margin": 0.02, "all methods": {"on_each_member's_sign": {"agree": 29, "disagree": 0}, "on_each_pair's_order": {"agree": 390, "disagree": 11, "too_close_to_tell": 5}}, "rev-vdW-DF2 against r²SCAN+rVV10": {"on_each_member's_sign": {"agree": 29, "disagree": 0}, "on_each_pair's_order": {"agree": 397, "disagree": 3, "too_close_to_tell": 6}, "mean_difference": -0.0959, "mean_absolute_difference_as_percent_of_the_mean_size": 2.8, "mean_absolute_difference_in_changes_between_members_as_percent_of_their_mean_size": 9.9}, "HSE06+D3(BJ) against r²SCAN+rVV10": {"on_each_member's_sign": {"agree": 15, "disagree": 0}, "on_each_pair's_order": {"agree": 100, "disagree": 4, "too_close_to_tell": 1}, "mean_difference": 0.415, "mean_absolute_difference_as_percent_of_the_mean_size": 12.3, "mean_absolute_difference_in_changes_between_members_as_percent_of_their_mean_size": 22.0}, "RPBE against r²SCAN+rVV10": {"on_each_member's_sign": {"agree": 14, "disagree": 0}, "on_each_pair's_order": {"agree": 87, "disagree": 3, "too_close_to_tell": 1}, "mean_difference": 0.441, "mean_absolute_difference_as_percent_of_the_mean_size": 8.2, "mean_absolute_difference_in_changes_between_members_as_percent_of_their_mean_size": 16.4}}}]}